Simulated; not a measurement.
{"reaction": "Sc(NEtMe)3 → ScH(NEtMe)2 + MeN=CHMe", "what": "β-Hydride elimination from NEtMe in tris(ethylmethylamido)scandium, in the gas", "ligands": {"NEtMe": "ethylmethylamido"}, "about": "Each species is calculated as one uncharged molecule in vacuum, in its lowest form found, whatever its form in a real solid, liquid or vapour. Molecules are chosen to fill series, and some have never been made.", "series": ["β-Hydride elimination from NEtMe in M(NEtMe)3, in the gas", "β-Hydride elimination from X in ScX3, in the gas"], "method": {"program": "The DFT code, in Gaussian basis sets, with all electrons and scalar relativity (X2C).", "structures": "Shapes, conformers and spins were searched with the learned potential OrbMol-v2. The lowest few of each spin were then relaxed in PBE0-D3(BJ), which also gave the harmonic vibrations. That used x2c-TZVPPall on C and H, and the energies' basis on other atoms.", "energies": "Single points on those structures, each with a search for lower electronic states, in x2c-TZVPPall (quadruple zeta from K on) with added diffuse functions, and with no counterpoise correction. Open shells are unrestricted, and so is a singlet where that lowers it. Each species has the spin that is lowest in ωB97M-V, which is the main method. ωB97M(2) is a double hybrid.", "CCSD(T)": "On restricted Hartree–Fock orbitals, in x2c-TZVPPall, plus MP2's change on going to x2c-QZVPPall with added diffuse functions. Hf to Hg instead have cc-pwCVTZ-PP and cc-pwCVQZ-PP, with core potentials. The valence is correlated, with any shells just under it, and the rest is frozen. It isn't extrapolated to a complete basis.", "thermal_terms": "An ideal gas at 1 bar, of rigid rotors with PBE0-D3(BJ)'s unscaled harmonic vibrations. The entropy of modes under about 100 cm⁻¹ is damped by Grimme's formula. Only one conformer counts, so entropies and free energies of floppy molecules are rough. All the methods share these terms, and the spin–orbit shift.", "charges_and_bond_orders": "Intrinsic charges and spin populations come from the DFT code's own form of intrinsic atomic orbitals, and bond orders are Wiberg–Mayer indices in similar orbitals.", "spin_orbit_coupling": "Only degenerate radicals' first-order lowering is counted, from their PBE0 orbitals, or for a free atom from the DFT code's built-in PBE atom."}, "check_against_measurements": "This kind of step is unchecked, as the check had no such case. On 16 measured enthalpies of reductive elimination (of H2, CH4, SiH4 or a halogen, mostly from groups 13 and 14), ωB97M-V is off by a mean of 11 kJ/mol (3.7%), and passes the marks that were set beforehand.", "check_of_the_search": "Of 139 random reactions that were searched again, with 2.5 times the effort and other random starts, 0 of 263 species and 2 of 32 saddles came out over 4 kJ/mol lower. The largest fall in a barrier was 41 kJ/mol (13%). The reaction enthalpies moved by a mean of 0.1 kJ/mol (0.04%). That leaves out 1 whose repeat hadn't ended.", "products_less_reactants": {"enthalpy_at_298_K_kJ_per_mol": {"ωB97M-V": 176.3, "PBE0-D3(BJ)": 186.5, "r²SCAN-D4": 182.5, "ωB97M(2)": 183.2, "CCSD(T)": 189.5}, "agreement": "The 5 values agree on its sign. They span 13 kJ/mol, or 8% of ωB97M-V's.", "its_parts_kJ_per_mol": {"ωB97M-V electronic energy": 193.9, "spin–orbit shift": 0.0, "PBE0-D3(BJ) zero-point energy": -18.4, "heating to 298 K": 0.8}, "PBE0-D3(BJ)_entropy_at_298_K_J_per_mol_K": 185, "ωB97M-V_Gibbs_energy_at_1_bar_kJ_per_mol": {"298 K": 121, "500 K": 81, "700 K": 40}, "D3(BJ)_dispersion's_part_of_PBE0's_value_kJ_per_mol": 23.7}, "barrier": {"path": "One step, in the reactant's spin, in which a hydrogen moves from the ligand's β carbon to the centre, through a four-membered ring. No other mechanism was searched, and one may be faster.", "search": "It's the lowest found in 48 tries with the learned potential OrbMol-v2, refined in PBE0-D3(BJ). It was followed downhill to both sides in PBE0-D3(BJ) too.", "check_against_measurements": "This reaction counts as unchecked, as the check had too few cases like it. A check on 9 measured activation energies (of β-hydride elimination from alkyls of B, Al and Ga, and of the decay of SiH4, Si2H6 and GeH4) missed its marks, as only 5 gave a saddle in PBE0. With ωB97M-V added for such saddles, 9 of the same cases give one, and ωB97M-V is off by a mean of 10 kJ/mol (6.3%), and most on Si2H6, whose saddle lies under its products. Its changes between like molecules are 83% off, and too few are clear for a verdict.", "notes": ["In enthalpy the saddle lies below the separate products, so parting those takes more than this barrier."], "from_the_separate_reactants_to_the_saddle_without_tunnelling": {"enthalpy_at_298_K_kJ_per_mol": {"ωB97M-V": 86.7, "PBE0-D3(BJ)": 92.5, "r²SCAN-D4": 83.4, "ωB97M(2)": 91.0, "CCSD(T)": 91.0}, "agreement": "The 5 values agree on its sign. They span 9 kJ/mol, or 10% of ωB97M-V's.", "its_parts_kJ_per_mol": {"ωB97M-V electronic energy": 102.9, "spin–orbit shift": 0.0, "PBE0-D3(BJ) zero-point energy": -15.8, "heating to 298 K": -0.4}, "PBE0-D3(BJ)_entropy_at_298_K_J_per_mol_K": -5, "ωB97M-V_Gibbs_energy_at_1_bar_kJ_per_mol": {"298 K": 88, "500 K": 89, "700 K": 90}, "D3(BJ)_dispersion's_part_of_PBE0's_value_kJ_per_mol": -1.7}, "saddle_in_PBE0-D3(BJ)": {"imaginary_wavenumber_cm⁻¹": 258, "breaking": [{"bond": "C–H", "length_Å": 2.137, "order": 0.16}, {"bond": "Sc–N", "length_Å": 2.227, "order": 0.4}], "forming": [{"bond": "Sc–H", "length_Å": 1.928, "order": 0.55}], "moving_hydrogen's_intrinsic_charge_e": -0.41, "centre's_intrinsic_charge_e": 1.19, "atoms_Å": "Sc 0.000 0.000 0.000; C -2.670 0.715 -1.470; C -2.567 0.559 0.008; N -2.096 -0.513 0.552; C -2.337 -0.717 1.968; H -2.609 1.762 -1.757; H -1.902 0.147 -1.998; H -3.648 0.322 -1.773; H -3.132 1.274 0.613; H -0.796 1.756 0.012; H -3.007 -1.572 2.090; H -1.405 -0.959 2.481; H -2.795 0.157 2.444; C 2.124 1.088 -1.710; C 1.653 -0.144 -2.462; N 0.569 -0.776 -1.762; C 0.125 -1.987 -2.387; H 2.507 0.818 -0.718; H 2.929 1.604 -2.233; H 1.308 1.812 -1.585; H 1.356 0.144 -3.485; H 2.504 -0.838 -2.585; H 0.925 -2.742 -2.456; H -0.696 -2.438 -1.822; H -0.241 -1.821 -3.414; C 2.348 -2.444 0.823; C 2.157 -1.406 1.909; N 1.141 -0.449 1.578; C 0.930 0.515 2.626; H 1.425 -3.004 0.654; H 2.625 -1.975 -0.123; H 3.130 -3.155 1.098; H 1.907 -1.915 2.856; H 3.119 -0.898 2.100; H 0.569 0.056 3.562; H 0.180 1.264 2.327; H 1.844 1.077 2.875"}}, "rates": {"method": "Transition-state theory for this one path, with no tunnelling or recrossing. It's capped where the step or its reverse would outrun the collisions of hard spheres 5 Å across. It's the forward rate alone, in the high-pressure limit, so a small molecule at a reactor's pressure can be far slower, and a surface far faster. The rates aren't checked against measurements, and an error of 10 kJ/mol changes one 8-fold at 300 °C. The methods share their entropies, whose error can be tenfold too, and isn't in the spread.", "200 °C": {"log10_of_the_rate_per_s": {"ωB97M-V": 0.3, "PBE0-D3(BJ)": -0.9, "r²SCAN-D4": -0.4, "ωB97M(2)": -0.5, "CCSD(T)": -1.2}, "spread_across_methods_in_powers_of_ten": 1.5, "in_ωB97M-V": {"set_by": "the products' parting", "ΔH_kJ_per_mol": 175, "log10_of_the_prefactor_of_exp(−ΔH/RT)_per_s": 19.6}}, "300 °C": {"log10_of_the_rate_per_s": {"ωB97M-V": 3.7, "PBE0-D3(BJ)": 2.8, "r²SCAN-D4": 3.2, "ωB97M(2)": 3.1, "CCSD(T)": 2.5}, "spread_across_methods_in_powers_of_ten": 1.2, "in_ωB97M-V": {"set_by": "the products' parting", "ΔH_kJ_per_mol": 175, "log10_of_the_prefactor_of_exp(−ΔH/RT)_per_s": 19.7}}, "400 °C": {"log10_of_the_rate_per_s": {"ωB97M-V": 6.2, "PBE0-D3(BJ)": 5.4, "r²SCAN-D4": 5.7, "ωB97M(2)": 5.6, "CCSD(T)": 5.1}, "spread_across_methods_in_powers_of_ten": 1.0, "in_ωB97M-V": {"set_by": "the products' parting", "ΔH_kJ_per_mol": 174, "log10_of_the_prefactor_of_exp(−ΔH/RT)_per_s": 19.7}}}, "species": [{"species": "Sc(NEtMe)3", "name": "tris(ethylmethylamido)scandium", "formula": "C9H24N3Sc", "spin": "singlet", "starts_relaxed": {"by the learned potential": 48, "by DFT, until clearly higher": 2}, "in_PBE0-D3(BJ)": {"bonds_to_the_centre": [{"ligand": "NEtMe", "count": 3, "distances_Å": {"Sc–N": 2.017}, "bond_order": 0.86, "relaxed_force_constant_N_per_m": 235, "ligand's_intrinsic_charge_e": -0.43}], "angles_degrees": {"N–Sc–N": [118, 119, 120]}, "centre's_charge_e": {"intrinsic": 1.29, "Bader": 1.97}, "dipole_moment_D": 1.49, "highest_filled_level_eV": -5.49, "orbital_gap_eV": 4.8, "zero_point_energy_kJ_per_mol": 860.9, "entropy_at_298_K_J_per_mol_K": 596, "strongest_harmonic_infrared_bands_[cm⁻¹,km/mol]": [[1228, 112], [1257, 114], [2930, 208], [2940, 464], [2948, 416]], "atoms_Å": "Sc 0.000 0.000 0.000; C -2.063 -0.019 2.704; C -2.836 0.037 1.402; N -2.004 -0.039 0.227; C -2.829 -0.045 -0.958; H -2.740 0.086 3.554; H -1.543 -0.975 2.815; H -1.315 0.774 2.758; H -3.436 0.963 1.382; H -3.574 -0.784 1.391; H -3.480 0.842 -1.006; H -2.224 -0.041 -1.869; H -3.491 -0.925 -1.003; C 2.432 1.678 -1.646; C 1.849 0.576 -2.506; N 0.756 -0.100 -1.861; C 0.158 -1.084 -2.726; H 2.785 1.286 -0.689; H 3.269 2.166 -2.148; H 1.680 2.446 -1.436; H 1.515 1.006 -3.465; H 2.648 -0.139 -2.770; H 0.888 -1.833 -3.071; H -0.639 -1.638 -2.212; H -0.296 -0.641 -3.627; C 1.201 -1.826 1.499; C 1.627 -0.554 2.226; N 1.151 0.609 1.529; C 1.570 1.837 2.132; H 0.105 -1.943 1.474; H 1.604 -1.855 0.475; H 1.569 -2.723 1.994; H 1.250 -0.597 3.263; H 2.728 -0.556 2.303; H 1.202 1.947 3.165; H 1.198 2.694 1.564; H 2.668 1.930 2.176"}}, {"species": "ScH(NEtMe)2", "name": "bis(ethylmethylamido)hydridoscandium", "formula": "C6H17N2Sc", "spin": "singlet", "starts_relaxed": {"by the learned potential": 32, "by DFT, until clearly higher": 3}, "in_PBE0-D3(BJ)": {"bonds_to_the_centre": [{"ligand": "H", "count": 1, "distances_Å": {"Sc–H": 1.866}, "bond_order": 0.75, "relaxed_force_constant_N_per_m": 124, "ligand's_intrinsic_charge_e": -0.46}, {"ligand": "NEtMe", "count": 2, "distances_Å": {"Sc–N": 1.981}, "bond_order": 0.93, "relaxed_force_constant_N_per_m": 270, "ligand's_intrinsic_charge_e": -0.39}], "angles_degrees": {"H–Sc–N": [117], "N–Sc–N": [126]}, "centre's_charge_e": {"intrinsic": 1.23, "Bader": 1.92}, "dipole_moment_D": 1.92, "highest_filled_level_eV": -5.99, "orbital_gap_eV": 4.76, "zero_point_energy_kJ_per_mol": 589.6, "entropy_at_298_K_J_per_mol_K": 487, "strongest_harmonic_infrared_bands_[cm⁻¹,km/mol]": [[636, 303], [1450, 200], [1477, 320], [2953, 238], [2964, 169]], "atoms_Å": "Sc 0.000 0.000 0.000; H -1.163 1.459 0.008; C 1.925 -2.700 1.249; C 1.145 -1.941 2.299; N 0.362 -0.873 1.741; C -0.394 -0.170 2.754; H 2.602 -2.035 0.705; H 2.525 -3.489 1.703; H 1.252 -3.168 0.526; H 0.494 -2.643 2.844; H 1.843 -1.543 3.054; H -0.977 0.651 2.309; H -1.110 -0.825 3.270; H 0.254 0.280 3.520; C 3.137 -1.062 -2.518; C 1.701 -1.500 -2.258; N 0.853 -0.465 -1.720; C 0.489 0.544 -2.693; H 3.727 -1.890 -2.917; H 3.186 -0.244 -3.238; H 3.605 -0.723 -1.591; H 1.713 -2.342 -1.562; H 1.269 -1.884 -3.195; H 1.349 1.107 -3.078; H -0.040 0.112 -3.555; H -0.192 1.284 -2.244"}}, {"species": "MeN=CHMe", "name": "N-methylethanimine", "formula": "C3H7N", "smiles": "CC=NC", "spin": "singlet"}], "run_times": ["search over shapes, conformers and spins, with the learned potential OrbMol-v2, 3 runs (11 to 37 atoms): 27 to 328 s each on 4 vCPUs (AMD EPYC).", "PBE0-D3(BJ) relaxations and vibrations, in the DFT code (37 atoms): 733 s on 16 vCPUs (AMD EPYC).", "single points in four functionals, with PBE0's charges and bond orders, in the DFT code, 2 runs (37 atoms): 267 to 299 s each on 16 vCPUs (AMD EPYC).", "PBE0-D3(BJ) relaxations and vibrations, in the DFT code (26 atoms): 476 s on 8 vCPUs (AMD EPYC).", "single points in four functionals, with PBE0's charges and bond orders, in the DFT code (26 atoms): 204 s on 8 vCPUs (AMD EPYC).", "PBE0-D3(BJ) relaxations and vibrations, in the DFT code (11 atoms): 15 s on 4 vCPUs (AMD EPYC).", "single points in four functionals, with PBE0's charges and bond orders, in the DFT code (11 atoms): 34 s on 4 vCPUs (AMD EPYC).", "CCSD(T) in a triple-zeta basis, and MP2 in a quadruple-zeta one, in the DFT code, 3 runs (26 to 37 atoms): 27 to 83 s each on one H200.", "CCSD(T) in a triple-zeta basis, and MP2 in a quadruple-zeta one, in the DFT code (11 atoms): 12 s on 8 vCPUs (AMD EPYC).", "search for the saddle point, with the learned potential OrbMol-v2 (37 atoms): 1,519 s on 4 vCPUs (AMD EPYC).", "PBE0-D3(BJ) saddle search and vibrations, in the DFT code (37 atoms): 932 s on 16 vCPUs (AMD EPYC)."]}